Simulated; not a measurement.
{"material": "amorphous SiO₂/largely crystalline HfO₂ with an oxide layer of 75% Ba and 25% B", "family": "dipole layers between amorphous silica and largely crystalline hafnia", "design": {"dopant": "B", "codopant": "Ba", "share": 75}, "added_cations_1e14_per_cm2": {"B": 1.81, "Ba": 5.44}, "method": "Learned potentials made this structure. NEP89 quenched the two films, and PET-MAD relaxed them, and then, with every mass set to 25 u, melted the middle of the stack at 5000 K, held it at 3200 K for 4.5 ps, cooled it to 1400 K in 9 ps and then to 100 K, and relaxed it. r²SCAN at 500 eV (PAW, Γ point, dipole correction) then relaxed it for up to 12 steps, towards 0.12 eV/Å. Atoms tagged 0 stayed where the potentials put them, and those tagged 2 moved as one body. The undoped stacks' and crystalline oxides' values were calculated beforehand in the DFT code, with the same PAW files. A threshold shift is the vacuum step of a blank, which is the same stack with a layer of HfO₂, less this stack's.", "check_against_measurements": "This method missed its check: for six elements, differences between mean shifts were 0.32 V off, where 0.25 was allowed and predicting no change gives 0.44. That supports a large change's direction, and not its size. The other quantities are unchecked. No measured shift was compared for B. No measured shift was compared for Ba.", "limits": "There is no silicon channel, gate metal or fixed charge, and the layer was put at the interface by hand. The potentials have no explicit long-range electrostatics. PET-MAD's energies favour large dipoles more than r²SCAN's do, so it probably exaggerates differences between layers. The slab's free faces can set its gap. The melt's height is fixed by an assumed volume for each oxide, which the added thickness mostly repeats.", "note": "This is one small glass. Its step scatters from glass to glass by 0.6 to 1.2 V, depending on the layer, so only the mean of many is a prediction. A state's shares are as the DFT code divides it among the atoms, and another division would give other shares.", "zero_of_the_shifts": "The blank only adds HfO₂ to HfO₂, which should shift nothing, yet its vacuum step lies 0.26 ± 0.05 V from that of the stack with no layer, for an unknown cause. So the zero of these shifts is unsure by about that much, and those from the blank were mostly more negative than the measured ones.", "threshold_shift_of_all_cells_V": {"mean": -1.201, "standard_error": 0.093, "cells": 127, "mean_from_the_stack_with_no_layer": -0.94}, "r2SCAN": {"vacuum_step_hafnia_less_silica_eV": -0.102, "slab_gap_eV": 4.196, "highest_filled_state_shares": {"O": 0.95, "Si": 0.01, "Hf": 0.01, "Ba": 0.02, "B": 0.01}, "lowest_empty_state_shares": {"O": 0.69, "Si": 0.26, "Hf": 0.01, "Ba": 0.04, "B": 0.0}, "threshold_shift_V": -1.442, "largest_force_left_eV_per_angstrom": 0.113, "dopants": {"B": {"effective_coordination_number": 2.95, "oxygen_bond_angstrom": 1.375, "share_of_its_oxygens_on_Si": 0.17, "share_of_its_oxygens_on_Hf": 0.67}, "Ba": {"effective_coordination_number": 5.19, "oxygen_bond_angstrom": 2.669, "share_of_its_oxygens_on_Si": 0.48, "share_of_its_oxygens_on_Hf": 0.52}}, "Si_O_Si_bridges": 44, "oxygens_on_one_Si": 8, "O_O_bonds": 0}, "structure_from_the_learned_potentials": {"cell_angstrom": [10.5, 10.5, 29.0], "elements": "O Si Si Si O O O Si O O O O O O O Si O O Si Si O O Si O O Si O O Si O Si O Si O Si O O O Si O O O O O Si Si O O O Si O O O O Si O O Si O O O O O Si O Si O Si Si Si O O O O O Hf O Hf O O Hf Hf Hf Hf Hf O O O Hf O O O O Hf O Hf O O O O O O O O O O O O O Hf O Hf Hf O Hf Hf O O O O Hf Hf O O O Hf O O Hf O Hf Hf Hf O O O Hf O O O O Hf O O Ba O Ba O Ba O O O Ba O B O B Ba O Ba O", "tags": "11101010011010101100010010001110100001111110111101101010100001010011101011112111111121212122222122121222122212212221111121112221112222112212212111111111111111111", "positions_angstrom": [[2.491, 9.73, 11.609], [6.413, 9.215, 10.353], [1.195, 2.996, 12.199], [6.634, 8.382, 7.305], [4.891, 10.432, 12.848], [3.826, 2.789, 8.62], [6.862, 0.118, 11.075], [9.465, 2.589, 8.073], [0.504, 2.255, 7.609], [7.664, 6.073, 13.067], [1.168, 4.624, 12.493], [0.215, 10.23, 7.567], [6.96, 8.049, 11.356], [9.564, 5.928, 5.886], [4.775, 9.187, 10.464], [0.152, 10.073, 5.931], [5.941, 5.765, 11.171], [7.42, 3.529, 10.865], [8.408, 1.641, 5.636], [4.251, 2.934, 7.081], [5.741, 6.997, 7.307], [5.168, 7.195, 16.235], [5.97, 5.375, 7.228], [7.142, 5.053, 6.164], [9.216, 4.928, 14.834], [5.689, 0.572, 5.898], [8.088, 7.968, 6.762], [10.138, 7.206, 8.196], [9.038, 3.336, 10.911], [9.531, 4.874, 10.928], [6.206, 4.45, 10.282], [8.391, 1.663, 7.271], [3.647, 2.646, 10.191], [6.766, 9.087, 8.748], [2.854, 0.858, 5.944], [1.548, 0.157, 5.272], [4.211, 0.313, 5.228], [1.291, 0.626, 9.775], [0.538, 7.631, 9.48], [8.82, 7.655, 14.914], [4.828, 3.644, 10.706], [7.574, 10.053, 13.586], [2.202, 3.011, 10.847], [4.683, 4.481, 6.781], [1.514, 9.614, 10.314], [4.743, 6.408, 14.871], [5.363, 7.174, 13.473], [9.344, 2.393, 9.638], [3.076, 2.492, 6.019], [8.938, 6.306, 14.075], [0.919, 6.431, 10.486], [6.43, 4.784, 8.664], [1.917, 8.496, 9.171], [9.149, 4.119, 7.677], [6.457, 6.809, 12.312], [2.651, 0.53, 7.554], [10.084, 2.604, 11.975], [9.586, 7.378, 6.663], [9.504, 0.503, 5.238], [8.792, 3.213, 5.238], [6.974, 1.133, 5.048], [4.017, 1.19, 10.747], [6.045, 9.573, 6.393], [4.06, 10.24, 11.459], [5.433, 1.809, 6.935], [8.686, 4.574, 6.183], [0.053, 8.862, 10.579], [6.591, 0.447, 12.719], [0.194, 5.672, 11.728], [1.196, 0.878, 8.188], [6.544, 1.97, 13.176], [10.424, 8.464, 5.766], [8.494, 2.684, 20.282], [3.187, 2.742, 18.282], [1.528, 2.702, 20.305], [8.541, 6.632, 18.694], [10.262, 1.307, 22.137], [3.321, 4.134, 19.769], [5.032, 7.927, 20.182], [8.519, 5.21, 20.12], [5.007, 1.428, 18.337], [10.288, 4.104, 19.825], [10.282, 9.264, 19.829], [6.744, 9.337, 19.814], [6.762, 5.086, 23.526], [10.197, 5.419, 18.18], [5.013, 9.038, 23.89], [5.037, 2.727, 20.184], [5.013, 7.67, 22.42], [3.246, 8.004, 18.272], [3.257, 3.835, 21.94], [6.761, 6.553, 22.131], [10.265, 3.835, 21.943], [10.261, 5.084, 23.528], [3.259, 1.306, 22.134], [8.461, 1.425, 18.667], [5.009, 3.788, 23.89], [1.514, 9.034, 23.892], [8.528, 7.908, 20.31], [10.26, 6.554, 22.135], [6.833, 0.212, 18.237], [1.514, 3.788, 23.902], [1.511, 0.977, 23.952], [8.511, 0.981, 23.951], [5.1, 1.355, 16.357], [8.508, 6.232, 23.949], [6.768, 3.833, 21.942], [5.012, 0.979, 23.944], [5.057, 5.265, 19.957], [5.012, 2.42, 22.419], [6.769, 9.083, 21.937], [1.585, 1.464, 18.671], [1.511, 7.669, 22.417], [1.51, 6.231, 23.949], [8.512, 7.671, 22.418], [1.534, 6.705, 18.453], [6.854, 2.741, 18.242], [10.206, 7.935, 18.339], [1.739, 8.435, 14.83], [1.503, 7.93, 20.241], [10.262, 10.331, 23.523], [3.279, 9.326, 19.775], [3.202, 0.225, 18.163], [3.32, 5.499, 18.181], [3.263, 6.555, 22.135], [6.764, 10.334, 23.522], [10.264, 9.084, 21.936], [5.002, 10.456, 19.906], [6.739, 4.099, 19.784], [1.491, 10.46, 20.028], [1.511, 2.422, 22.426], [8.514, 2.424, 22.424], [3.261, 10.331, 23.522], [8.517, 3.789, 23.901], [0.981, 1.257, 16.45], [1.458, 6.616, 16.384], [3.26, 5.083, 23.526], [6.765, 1.305, 22.132], [8.562, 10.438, 20.052], [5.013, 6.231, 23.952], [8.515, 9.038, 23.893], [5.018, 6.704, 18.401], [3.261, 9.083, 21.935], [1.526, 5.216, 19.933], [7.175, 3.317, 15.642], [10.261, 0.179, 18.123], [0.813, 4.104, 15.932], [1.851, 2.216, 13.409], [3.091, 10.459, 15.519], [3.11, 6.455, 14.701], [10.299, 2.702, 18.372], [6.846, 5.482, 18.164], [10.106, 9.335, 13.446], [6.89, 7.997, 18.3], [2.081, 7.226, 15.316], [8.997, 1.223, 16.461], [10.242, 0.873, 16.874], [6.985, 9.254, 15.95], [10.134, 6.657, 12.882], [4.359, 3.122, 13.398], [5.249, 4.883, 14.845]]}, "structure_after_r2SCAN": {"cell_angstrom": [10.5, 10.5, 29.0], "elements": "O Si Si Si O O O Si O O O O O O O Si O O Si Si O O Si O O Si O O Si O Si O Si O Si O O O Si O O O O O Si Si O O O Si O O O O Si O O Si O O O O O Si O Si O Si Si Si O O O O O Hf O Hf O O Hf Hf Hf Hf Hf O O O Hf O O O O Hf O Hf O O O O O O O O O O O O O Hf O Hf Hf O Hf Hf O O O O Hf Hf O O O Hf O O Hf O Hf Hf Hf O O O Hf O O O O Hf O O Ba O Ba O Ba O O O Ba O B O B Ba O Ba O", "tags": "11101010011010101100010010001110100001111110111101101010100001010011101011112111111121212122222122121222122212212221111121112221112222112212212111111111111111111", "positions_angstrom": [[2.549, 9.74, 11.566], [6.44, 9.289, 10.312], [1.219, 3.068, 12.092], [6.634, 8.382, 7.305], [4.998, 10.481, 12.785], [3.826, 2.789, 8.62], [6.849, 0.25, 10.9], [9.465, 2.589, 8.073], [0.504, 2.255, 7.609], [7.768, 6.148, 12.92], [1.198, 4.685, 12.422], [0.215, 10.23, 7.567], [7.093, 8.168, 11.279], [9.564, 5.928, 5.886], [4.808, 9.224, 10.443], [0.152, 10.073, 5.931], [6.017, 5.89, 11.015], [7.465, 3.628, 10.85], [8.408, 1.641, 5.636], [4.251, 2.934, 7.081], [5.741, 6.997, 7.307], [5.2, 7.28, 15.857], [5.97, 5.375, 7.228], [7.142, 5.053, 6.164], [9.426, 5.078, 14.597], [5.689, 0.572, 5.898], [8.088, 7.968, 6.762], [10.138, 7.206, 8.196], [9.067, 3.409, 10.86], [9.631, 4.92, 10.773], [6.211, 4.486, 10.28], [8.391, 1.663, 7.271], [3.669, 2.719, 10.205], [6.766, 9.087, 8.748], [2.854, 0.858, 5.944], [1.548, 0.157, 5.272], [4.211, 0.313, 5.228], [1.3, 0.628, 9.77], [0.621, 7.645, 9.412], [8.95, 7.786, 14.704], [4.84, 3.707, 10.726], [7.741, 10.255, 13.325], [2.171, 3.074, 10.723], [4.683, 4.481, 6.781], [1.581, 9.613, 10.27], [4.84, 6.394, 14.535], [5.464, 7.29, 13.257], [9.326, 2.39, 9.631], [3.076, 2.492, 6.019], [9.089, 6.447, 13.854], [1.08, 6.418, 10.341], [6.43, 4.784, 8.664], [1.98, 8.538, 9.084], [9.149, 4.119, 7.677], [6.575, 6.888, 12.15], [2.651, 0.53, 7.554], [10.09, 2.696, 11.942], [9.586, 7.378, 6.663], [9.504, 0.503, 5.238], [8.792, 3.213, 5.238], [6.974, 1.133, 5.048], [4.004, 1.248, 10.759], [6.045, 9.573, 6.393], [4.104, 10.289, 11.429], [5.433, 1.809, 6.935], [8.686, 4.574, 6.183], [0.13, 8.842, 10.522], [6.665, 0.597, 12.528], [0.292, 5.725, 11.578], [1.196, 0.878, 8.188], [6.568, 2.115, 12.955], [10.424, 8.464, 5.766], [8.729, 2.758, 19.755], [3.386, 2.851, 17.746], [1.762, 2.779, 19.801], [8.759, 6.708, 18.186], [10.493, 1.374, 21.631], [3.527, 4.205, 19.274], [5.225, 7.999, 19.683], [8.725, 5.292, 19.617], [5.251, 1.504, 17.89], [10.495, 4.168, 19.332], [10.503, 9.338, 19.337], [6.988, 9.417, 19.326], [6.993, 5.153, 23.019], [10.403, 5.481, 17.714], [5.244, 9.105, 23.384], [5.255, 2.791, 19.663], [5.244, 7.737, 21.913], [3.405, 8.154, 17.737], [3.488, 3.902, 21.433], [6.993, 6.62, 21.625], [10.496, 3.902, 21.436], [10.492, 5.151, 23.022], [3.491, 1.373, 21.628], [8.692, 1.49, 18.15], [5.24, 3.855, 23.384], [1.745, 9.101, 23.385], [8.754, 7.987, 19.796], [10.492, 6.621, 21.629], [7.058, 0.288, 17.73], [1.745, 3.854, 23.396], [1.742, 1.044, 23.446], [8.743, 1.048, 23.445], [5.21, 1.361, 15.894], [8.739, 6.299, 23.443], [7.0, 3.9, 21.436], [5.244, 1.046, 23.438], [5.285, 5.318, 19.482], [5.243, 2.487, 21.912], [7.0, 9.15, 21.43], [1.822, 1.532, 18.195], [1.742, 7.736, 21.911], [1.742, 6.298, 23.443], [8.743, 7.738, 21.911], [1.729, 6.764, 17.994], [7.085, 2.813, 17.722], [10.436, 8.008, 17.848], [1.819, 8.303, 14.29], [1.737, 8.003, 19.747], [10.493, 10.398, 23.016], [3.497, 9.398, 19.318], [3.459, 0.334, 17.795], [3.531, 5.608, 17.735], [3.494, 6.622, 21.629], [6.995, 10.401, 23.015], [10.495, 9.15, 21.429], [5.26, 10.526, 19.436], [6.97, 4.17, 19.278], [1.698, 10.536, 19.554], [1.742, 2.489, 21.92], [8.745, 2.491, 21.918], [3.492, 10.398, 23.015], [8.748, 3.856, 23.395], [1.296, 1.166, 15.998], [1.59, 6.588, 15.941], [3.492, 5.15, 23.02], [6.996, 1.372, 21.626], [8.784, 10.526, 19.553], [5.244, 6.298, 23.446], [8.746, 9.104, 23.386], [5.243, 6.762, 17.963], [3.492, 9.15, 21.428], [1.731, 5.284, 19.454], [7.498, 3.43, 15.122], [10.465, 0.231, 17.655], [1.001, 4.064, 15.549], [1.848, 2.255, 13.281], [3.387, 9.877, 15.469], [3.223, 6.34, 14.281], [10.545, 2.771, 17.854], [7.05, 5.561, 17.667], [10.25, 9.549, 13.309], [7.093, 8.068, 17.82], [2.17, 7.12, 14.823], [9.31, 1.282, 15.929], [10.523, 0.883, 16.39], [7.027, 9.302, 15.525], [10.214, 6.799, 12.635], [4.313, 2.78, 13.876], [5.422, 4.91, 14.556]]}, "run_times": ["melt and quench of 2 cells with the learned potential PET-MAD, 64 runs (161 atoms): 2,412 to 5,776 s each on 4 vCPUs (AMD EPYC, Intel Xeon).", "r²SCAN relaxation, 127 runs (161 atoms): 145 to 1,361 s each on 16 vCPUs (AMD EPYC, Intel Xeon).", "HSE06 single point, 4 runs (161 atoms): 415 to 1,049 s each on 16 vCPUs (AMD EPYC, Intel Xeon)."]}